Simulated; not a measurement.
{"formula": "Sc6Ir5Au", "space_group": "Cmmm", "property": "Bader charges", "method": {"name": "r²SCAN, with Bader's analysis of the density", "program": "our DFT code", "known_error": "In our tests on over 100 crystals, our DFT code's and VASP's mean charges of an element differed by 0.01 e in the median, and by about 0.3 e at most, in perchlorates, where our DFT code's match a calculation with all the electrons."}, "notes": ["A Bader charge is not an oxidation state: in a salt it's usually smaller, and in an alloy it also counts how the atoms share the space.", "Our own script averages the atoms' charges, and gives any maximum of the density on a bond between two like atoms of a non-metal or metalloid to those atoms.", "Electrons between the atoms, as in an electride, count as an atom's unless the density has a maximum there.", "The values leave out spin–orbit coupling."], "caution": "The crystal's structure or ground state is in some doubt; see the notes after the results.", "values": {"mean_charges_e": {"Sc": 1.64, "Ir": -1.7, "Au": -1.35}, "mean_basin_volumes_Å3": {"Sc": 9.7, "Ir": 24.5, "Au": 23.5}}, "structure": {"cell": {"a": 4.619, "b": 13.857, "c": 6.385}, "sites": [["Sc", "4k", 0, 0, 0.2449], ["Sc", "8n", 0, 0.3306, 0.2486], ["Ir", "2b", 0.5, 0, 0], ["Ir", "4i", 0, 0.1662, 0], ["Ir", "4j", 0, 0.1666, 0.5], ["Au", "2c", 0.5, 0, 0.5]], "relaxed_in": "r²SCAN", "starting_structure": "a calculated one from the Alexandria database"}, "ground_state": {"method": "r²SCAN", "program": "our DFT code", "energy_above_hull_meV_per_atom": 35, "magnetic_order": "ferromagnetic", "kind_of_order_is_decided_in_this_method": false}, "notes_on_the_results": {"notes": ["The remaining notes are on the crystal's structure and ground state.", "The magnetic order is undecided, since the lowest states are too close to rank with confidence. DFT often gives a metal weak moments that the real one lacks, so this one's may not be real."]}, "run_times": {"this_property": ["Our DFT code, r²SCAN single point with Bader charges (12 atoms, 432 k-points, spin-polarised): 51 s on 16 vCPUs (Intel Xeon)."]}}